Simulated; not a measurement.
{"material": "Im-3m Nb(110) on P-62m Pd₂Si(10-10)", "family": "joints between two conductors", "design": {"substrate": "Pd2Si", "film": "Nb", "fit": 1}, "method": "One abrupt interface between two stoichiometric slabs in vacuum, at 0 K, with the film strained to the substrate. Indices are on the axes of each space group's standard setting. Each crystal was relaxed beforehand in r²SCAN+rVV10 in VASP. The learned potential PET-MAD ranked its faces and endings, and with D3 chose the arrangement, and but for magnetic metals and some other magnets set the film's thinning and inner displacements and each slab's far face, which DFT holds as they are. r²SCAN+rVV10 in our DFT code (PAW, 480 eV, dipole correction) relaxed up to 6 Å on each side of the interface, and the same atoms of each slab alone, for up to three pairs of endings. The values are those of the pair whose joined cell has the lowest energy in that DFT, once their unlike far faces are allowed for. The joined cells have the same atoms, and what one far face costs more than another is taken from single points of the same method, on slabs as wide as one repeat of the ending, which have those far faces, as the potential relaxed them, under the same top.", "check_against_measurements": {"summary": "The works were compared with published values for 30 pairs. The 6 pairs of solid elements, whose values rest on estimated surface energies, were 0.27 J/m² off (root mean square), but the 24 of a metal on a carbide, nitride or boride, mostly measured as liquid drops and then raised by 28% (the median by which the solid metals' calculated surface energies exceed their liquids' measured surface tensions), were 1.3 J/m² too high on average, and their differences hardly beat predicting none (1.15 against 1.26 J/m²). The work functions of 41 faces, nearly all of elements, were 0.31 eV off, and 0.11 eV too low on average. Works between other compounds, and the distance, are unchecked. About a fifth of the library was added after this comparison: most of its magnets, ordered alloys and semimetals, every crystal of over 24 atoms, and those with Pr, Nd or a noble gas.", "properties": {"work of separation": {"bar": "missed, with an error in a change of 1.18 J/m², against a bar of 0.45 and 1.44 for predicting no change", "least_change_taken_as_resolved": "1.45 J/m²"}, "contact potential": {"bar": "missed, with an error in a change of 0.41 eV, against a bar of 0.30 and 0.82 for predicting no change", "least_change_taken_as_resolved": "0.45 eV"}}}, "warnings": ["Nothing tests how far the two crystals would react in time, or whether this interface could be grown. Other faces, endings or oxygen contents can give very different values."], "caution": "Some of these results are doubtful; see the notes after them.", "substrate": {"formula": "Pd2Si", "space_group": "P-62m", "lattice_lengths_A": [6.466, 6.466, 3.492], "face": "(10-10)", "cells_in_the_ending": 1, "outer_planes_before_relaxing": "Pd, Si at 0.3 Å, Pd at 0.7 Å, Pd₂Si at 2.2 Å", "on_the_relaxed_bare_face": "each element's outermost atom lies at a depth of 0.0 Å for Pd and 0.3 Å for Si", "bare_work_function_eV": 4.76}, "film": {"formula": "Nb", "space_group": "Im-3m", "lattice_lengths_A": [3.294, 3.294, 3.294], "face": "(110)", "cells_in_the_ending": 1, "outer_planes_before_relaxing": "Nb, Nb at 2.3 Å", "note": "The lattice lengths are the unstrained crystal's, and the bare levels the strained film's.", "bare_work_function_eV": 4.72}, "fit": "12 cells of Nb(110) on 4 of Pd₂Si(10-10), with [001] along [1-210], in 90.3 Å² and 168 atoms; the film is strained by −0.1% and −1.9% in the plane and +1.5% along its normal", "values": {"work_of_separation_J_per_m2": 3.84, "shortest_distance_across_A": 2.57, "contact_potential_eV": -0.03}, "standard_errors": {"work_of_separation_J_per_m2": 0.03, "contact_potential_eV": 0.01}, "definitions": {"work_of_separation_J_per_m2": "The energy to part the interface into two relaxed slabs, with the film still strained.", "shortest_distance_across_A": "The shortest distance between an atom of the substrate and one of the film.", "contact_potential_eV": "The film's work function less the substrate's, on the bare faces that join.", "standard_errors": "Rough allowances for tied endings, a field in a slab, charge in r²SCAN's bands or a semimetal's gap on the k-mesh. They aren't statistical, and leave out the method's own error."}, "search": ["the learned potential PET-MAD, with D3's dispersion, relaxed 30 placings of 3 pairs of endings, and has a work of separation of 4.01 J/m² for this one", "Pd₂Si ends, before relaxing and in one cell of its face, in Pd, Si at 0.3 Å, Pd at 0.7 Å, Pd₂Si at 2.2 Å"], "other_endings": null, "bonding": "shortest distance across 2.57 Å (Nb–Si, the film's atom first); contacts within 1.17 times their covalent radii and 0.7 Å of both atoms' shortest: Nb–Si 11.1 per nm² at 2.57–2.91 Å, Nb–Pd 26.6 per nm² at 2.63–3.27 Å", "structure": {"cell_A": [[0.0, 6.466, 0.0], [-13.967, 0.0, 0.0], [0.0, 0.0, 40.32]], "symbols": "Pd Si Pd Pd Pd Si Pd Si Pd Pd Si Pd Pd Pd Si Pd Si Pd Pd Si Pd Pd Pd Si Pd Si Pd Pd Si Pd Pd Pd Si Pd Si Pd Pd Si Pd Pd Pd Si Pd Si Pd Pd Si Pd Pd Pd Si Pd Si Pd Pd Si Pd Pd Pd Si Pd Si Pd Pd Si Pd Pd Pd Si Pd Si Pd Pd Si Pd Pd Pd Si Pd Si Pd Pd Si Pd Pd Pd Si Pd Si Pd Pd Si Pd Pd Pd Si Pd Si Pd Pd Si Pd Pd Pd Si Pd Si Pd Nb Nb Nb Nb Nb Nb Nb Nb Nb Nb Nb Nb Nb Nb Nb Nb Nb Nb Nb Nb Nb Nb Nb Nb Nb Nb Nb Nb Nb Nb Nb Nb Nb Nb Nb Nb Nb Nb Nb Nb Nb Nb Nb Nb Nb Nb Nb Nb Nb Nb Nb Nb Nb Nb Nb Nb Nb Nb Nb Nb", "substrate_atoms": 108, "positions_from_the_learned_potential_A": [[-10.48, 4.78, 6.84], [-8.73, 3.17, 7.1], [-8.73, 0.77, 7.31], [-10.48, 2.49, 8.8], [-8.73, 4.77, 8.97], [-10.48, 6.46, 8.78], [-8.73, 0.86, 10.31], [-8.72, 3.21, 10.74], [-10.48, 5.25, 11.1], [-10.48, 1.96, 12.23], [-8.73, 6.47, 12.56], [-8.73, 4.09, 12.95], [-10.48, 5.78, 14.43], [-8.73, 1.52, 14.43], [-10.48, 3.23, 14.43], [-8.73, 4.09, 15.91], [-8.73, 0.0, 16.3], [-10.48, 1.96, 16.63], [-10.48, 5.36, 17.65], [-8.7, 3.24, 18.12], [-8.69, 0.9, 18.55], [-10.48, 2.54, 19.97], [-8.89, 4.81, 19.86], [-10.48, 0.19, 19.96], [-8.48, 1.09, 21.69], [-9.2, 3.44, 21.91], [-10.48, 5.65, 22.06], [-6.99, 4.78, 6.84], [-5.24, 3.17, 7.1], [-5.24, 0.77, 7.31], [-6.98, 2.49, 8.8], [-5.24, 4.77, 8.97], [-6.99, 6.46, 8.78], [-5.24, 0.86, 10.31], [-5.23, 3.21, 10.74], [-6.98, 5.25, 11.1], [-6.98, 1.96, 12.23], [-5.24, 6.47, 12.56], [-5.24, 4.09, 12.95], [-6.98, 5.78, 14.43], [-5.24, 1.52, 14.43], [-6.98, 3.23, 14.43], [-5.24, 4.09, 15.91], [-5.24, 0.0, 16.3], [-6.98, 1.96, 16.63], [-6.99, 5.21, 17.8], [-5.16, 3.2, 18.15], [-5.2, 0.83, 18.57], [-6.92, 2.59, 19.9], [-5.2, 4.74, 19.95], [-7.01, 6.43, 20.01], [-5.31, 0.64, 21.62], [-5.45, 3.1, 21.96], [-7.2, 4.83, 21.94], [-3.5, 4.78, 6.84], [-1.75, 3.17, 7.1], [-1.75, 0.77, 7.31], [-3.49, 2.49, 8.8], [-1.75, 4.77, 8.97], [-3.49, 6.46, 8.78], [-1.75, 0.86, 10.31], [-1.74, 3.21, 10.74], [-3.49, 5.25, 11.1], [-3.49, 1.96, 12.23], [-1.75, 6.47, 12.56], [-1.75, 4.09, 12.95], [-3.49, 5.78, 14.43], [-1.75, 1.52, 14.43], [-3.49, 3.23, 14.43], [-1.75, 4.09, 15.91], [-1.75, 0.0, 16.3], [-3.49, 1.96, 16.63], [-3.49, 5.21, 17.76], [-1.81, 3.2, 18.15], [-1.79, 0.83, 18.57], [-3.5, 2.45, 20.21], [-1.78, 4.74, 19.95], [-3.49, 6.43, 20.1], [-1.68, 0.64, 21.62], [-1.52, 3.1, 21.95], [-3.49, 4.7, 22.06], [-0.0, 4.78, 6.84], [-12.22, 3.17, 7.1], [-12.22, 0.77, 7.31], [-0.0, 2.49, 8.8], [-12.22, 4.77, 8.97], [-0.0, 6.46, 8.78], [-12.22, 0.86, 10.31], [-12.21, 3.21, 10.74], [-0.0, 5.25, 11.1], [0.0, 1.96, 12.23], [-12.22, 6.47, 12.56], [-12.22, 4.09, 12.95], [0.0, 5.78, 14.43], [-12.22, 1.52, 14.43], [0.0, 3.23, 14.43], [-12.22, 4.09, 15.91], [-12.22, 0.0, 16.3], [0.0, 1.96, 16.63], [-0.0, 5.21, 17.79], [-12.24, 3.24, 18.12], [-12.27, 0.9, 18.55], [-0.06, 2.59, 19.9], [-12.06, 4.81, 19.86], [-13.94, 6.43, 20.02], [-12.49, 1.1, 21.71], [-11.75, 3.44, 21.92], [-13.75, 4.84, 21.94], [-3.48, 6.13, 33.48], [-3.48, 4.52, 31.23], [-3.48, 6.14, 28.86], [-3.49, 4.56, 26.49], [-3.48, 6.3, 24.16], [-12.8, 6.13, 33.48], [-12.79, 4.52, 31.23], [-12.79, 6.14, 28.86], [-12.8, 4.53, 26.49], [-12.78, 6.13, 24.12], [-1.16, 4.52, 33.48], [-1.16, 2.9, 31.23], [-1.15, 4.52, 28.86], [-1.17, 2.92, 26.5], [-1.26, 4.61, 24.2], [-3.48, 2.9, 33.48], [-3.48, 1.29, 31.23], [-3.48, 2.91, 28.86], [-3.49, 1.33, 26.49], [-3.48, 2.89, 24.07], [-8.14, 6.13, 33.48], [-8.14, 4.52, 31.23], [-8.14, 6.14, 28.86], [-8.14, 4.53, 26.49], [-8.16, 6.14, 24.12], [-10.47, 4.52, 33.48], [-10.47, 2.9, 31.23], [-10.47, 4.52, 28.86], [-10.47, 2.85, 26.48], [-10.46, 4.33, 24.32], [-12.8, 2.9, 33.48], [-12.79, 1.29, 31.23], [-12.79, 2.91, 28.86], [-12.8, 1.27, 26.47], [-12.92, 2.89, 24.14], [-1.16, 1.28, 33.48], [-1.16, 6.14, 31.23], [-1.15, 1.29, 28.86], [-1.16, 6.16, 26.52], [-1.16, 1.36, 24.15], [-5.81, 4.52, 33.48], [-5.81, 2.9, 31.23], [-5.81, 4.52, 28.86], [-5.8, 2.92, 26.5], [-5.7, 4.62, 24.2], [-8.14, 2.9, 33.48], [-8.14, 1.29, 31.23], [-8.14, 2.91, 28.86], [-8.14, 1.27, 26.47], [-8.02, 2.89, 24.13], [-10.47, 1.28, 33.48], [-10.47, 6.14, 31.23], [-10.47, 1.29, 28.86], [-10.47, 6.15, 26.46], [-10.47, 1.31, 23.95], [-5.81, 1.28, 33.48], [-5.81, 6.14, 31.23], [-5.81, 1.29, 28.86], [-5.81, 6.16, 26.51], [-5.81, 1.36, 24.15]], "relaxed_positions_A": [[-10.48, 4.78, 6.84], [-8.73, 3.17, 7.1], [-8.73, 0.77, 7.31], [-10.48, 2.49, 8.8], [-8.73, 4.77, 8.97], [-10.48, 6.46, 8.78], [-8.73, 0.86, 10.31], [-8.72, 3.21, 10.74], [-10.48, 5.25, 11.1], [-10.48, 1.96, 12.23], [-8.73, 6.47, 12.56], [-8.73, 4.09, 12.95], [-10.48, 5.78, 14.43], [-8.73, 1.52, 14.43], [-10.48, 3.23, 14.43], [-8.73, 4.09, 15.91], [-8.73, 0.0, 16.3], [-10.48, 1.96, 16.63], [-10.48, 5.38, 17.68], [-8.7, 3.26, 18.12], [-8.7, 0.92, 18.57], [-10.48, 2.55, 20.02], [-8.86, 4.81, 19.89], [-10.47, 0.18, 20.0], [-8.45, 1.05, 21.76], [-9.14, 3.43, 21.92], [-10.47, 5.58, 22.1], [-6.99, 4.78, 6.84], [-5.24, 3.17, 7.1], [-5.24, 0.77, 7.31], [-6.98, 2.49, 8.8], [-5.24, 4.77, 8.97], [-6.99, 6.46, 8.78], [-5.24, 0.86, 10.31], [-5.23, 3.21, 10.74], [-6.98, 5.25, 11.1], [-6.98, 1.96, 12.23], [-5.24, 6.47, 12.56], [-5.24, 4.09, 12.95], [-6.98, 5.78, 14.43], [-5.24, 1.52, 14.43], [-6.98, 3.23, 14.43], [-5.24, 4.09, 15.91], [-5.24, 0.0, 16.3], [-6.98, 1.96, 16.63], [-6.99, 5.26, 17.79], [-5.2, 3.22, 18.14], [-5.21, 0.86, 18.58], [-6.94, 2.58, 19.93], [-5.21, 4.74, 19.95], [-7.01, 6.46, 20.02], [-5.3, 0.68, 21.61], [-5.39, 3.12, 21.92], [-7.14, 4.85, 21.96], [-3.5, 4.78, 6.84], [-1.75, 3.17, 7.1], [-1.75, 0.77, 7.31], [-3.49, 2.49, 8.8], [-1.75, 4.77, 8.97], [-3.49, 6.46, 8.78], [-1.75, 0.86, 10.31], [-1.74, 3.21, 10.74], [-3.49, 5.25, 11.1], [-3.49, 1.96, 12.23], [-1.75, 6.47, 12.56], [-1.75, 4.09, 12.95], [-3.49, 5.78, 14.43], [-1.75, 1.52, 14.43], [-3.49, 3.23, 14.43], [-1.75, 4.09, 15.91], [-1.75, 0.0, 16.3], [-3.49, 1.96, 16.63], [-3.49, 5.24, 17.78], [-1.78, 3.22, 18.14], [-1.78, 0.86, 18.58], [-3.49, 2.46, 20.2], [-1.77, 4.74, 19.95], [-3.49, 6.44, 20.08], [-1.68, 0.68, 21.61], [-1.59, 3.12, 21.92], [-3.49, 4.76, 22.08], [-0.0, 4.78, 6.84], [-12.22, 3.17, 7.1], [-12.22, 0.77, 7.31], [-0.0, 2.49, 8.8], [-12.22, 4.77, 8.97], [-0.0, 6.46, 8.78], [-12.22, 0.86, 10.31], [-12.21, 3.21, 10.74], [-0.0, 5.25, 11.1], [0.0, 1.96, 12.23], [-12.22, 6.47, 12.56], [-12.22, 4.09, 12.95], [0.0, 5.78, 14.43], [-12.22, 1.52, 14.43], [0.0, 3.23, 14.43], [-12.22, 4.09, 15.91], [-12.22, 0.0, 16.3], [0.0, 1.96, 16.63], [0.01, 5.26, 17.79], [-12.25, 3.26, 18.12], [-12.25, 0.92, 18.57], [-0.04, 2.58, 19.93], [-12.09, 4.81, 19.89], [-13.94, 6.46, 20.02], [-12.5, 1.05, 21.77], [-11.81, 3.43, 21.92], [-13.81, 4.85, 21.96], [-3.49, 6.1, 33.51], [-3.49, 4.49, 31.26], [-3.49, 6.11, 28.89], [-3.49, 4.55, 26.55], [-3.49, 6.3, 24.21], [-12.8, 6.1, 33.51], [-12.8, 4.49, 31.26], [-12.8, 6.11, 28.89], [-12.82, 4.47, 26.54], [-12.75, 6.05, 24.17], [-1.16, 4.49, 33.51], [-1.16, 2.88, 31.26], [-1.16, 4.49, 28.89], [-1.16, 2.9, 26.55], [-1.26, 4.56, 24.24], [-3.49, 2.87, 33.51], [-3.49, 1.26, 31.26], [-3.49, 2.88, 28.89], [-3.49, 1.32, 26.54], [-3.49, 2.92, 24.12], [-8.14, 6.1, 33.51], [-8.14, 4.49, 31.26], [-8.14, 6.11, 28.89], [-8.13, 4.48, 26.54], [-8.19, 6.05, 24.17], [-10.47, 4.49, 33.51], [-10.47, 2.88, 31.26], [-10.47, 4.49, 28.89], [-10.47, 2.79, 26.54], [-10.47, 4.25, 24.37], [-12.8, 2.87, 33.51], [-12.8, 1.26, 31.26], [-12.8, 2.88, 28.89], [-12.82, 1.22, 26.53], [-12.9, 2.81, 24.17], [-1.16, 1.26, 33.51], [-1.16, 6.11, 31.26], [-1.16, 1.26, 28.89], [-1.16, 6.15, 26.55], [-1.14, 1.34, 24.16], [-5.81, 4.49, 33.51], [-5.81, 2.88, 31.26], [-5.81, 4.49, 28.89], [-5.81, 2.9, 26.55], [-5.72, 4.56, 24.24], [-8.14, 2.87, 33.51], [-8.14, 1.26, 31.26], [-8.14, 2.88, 28.89], [-8.12, 1.22, 26.53], [-8.04, 2.82, 24.16], [-10.47, 1.26, 33.51], [-10.47, 6.11, 31.26], [-10.47, 1.26, 28.89], [-10.47, 6.07, 26.52], [-10.47, 1.18, 24.04], [-5.81, 1.26, 33.51], [-5.81, 6.11, 31.26], [-5.81, 1.26, 28.89], [-5.81, 6.15, 26.55], [-5.83, 1.34, 24.17]], "largest_force_eV_per_A": 0.049}, "notes_on_the_results": {"warnings": ["The comparison with measurements ranked the pairs of endings by their works of separation less the learned potential's costs of cutting their faces, and wasn't repeated with this ranking.", "Another pair of endings ties with the first in this ranking, so its values could have come first."], "why_null": "Values of other_endings that aren't known to be sound are left out."}, "run_times": ["structure search with the learned potential PET-MAD and D3 (168 atoms): 200 s on 16 vCPUs (Intel Xeon).", "r²SCAN+rVV10 relaxation of a slab in our DFT code, 7 runs (60 to 168 atoms): 62 to 1,172 s each on 16 vCPUs (Intel Xeon).", "r²SCAN+rVV10 single point of a slab in our DFT code, 7 runs (60 to 168 atoms): 42 to 614 s each on 16 vCPUs (Intel Xeon).", "r²SCAN+rVV10 single points of two or three slabs that differ in their far faces, for the ranking, in our DFT code, 2 runs (27 to 36 atoms): 296 to 324 s each on 16 vCPUs (Intel Xeon)."]}